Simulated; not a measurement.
{"formula": "Mg4TiIn5", "space_group": "P4/mmm", "property": "altermagnetism and spin splitting", "method": {"name": "r²SCAN", "program": "dft", "known_error": "Its classing of a given order agreed with a second analysis for all 137 antiferromagnets in our tests, so it is as sure as the calculated order and structure."}, "notes": ["In the calculated order, spins are opposed in half of the Ti–Ti pairs at 3.15 Å and in all at 4.45 Å. The real crystal's pattern can be another.", "The remaining notes are on the crystal's structure and ground state.", "r²SCAN can give a metal moments that are too large, or that the real one lacks, and can choose the wrong order."], "structure": {"cell": {"a": 3.146, "c": 22.079}, "sites": [["Mg", "2g", 0, 0, 0.1943], ["Mg", "2g", 0, 0, 0.3986], ["Ti", "1a", 0, 0, 0], ["In", "1d", 0.5, 0.5, 0.5], ["In", "2h", 0.5, 0.5, 0.0933], ["In", "2h", 0.5, 0.5, 0.2967]], "relaxed_in": "r²SCAN", "starting_structure": "a calculated one from the Alexandria database"}, "values": {"is_altermagnet": false, "largest_spin_moment_within_a_sphere_μB": 1.03}, "ground_state": {"method": "r²SCAN", "program": "dft", "energy_above_hull_meV_per_atom": 39, "magnetic_order": "antiferromagnetic"}, "notes_on_the_results": {"notes": ["It isn't an altermagnet, since a translation takes one spin's atoms to the other's, which makes the two spins' bands the same at every k-point. None of the orders that were searched is one."]}}